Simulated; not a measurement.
{"material": "amorphous Si₈₈B₆Sr₆ oxide", "family": "silicate glasses and oxynitrides", "design": {"base": "Si", "second": "B", "second_percent": 6, "third": "Sr", "third_percent": 6, "fourth": null, "fourth_percent": 0, "nitrogen": 0}, "nominal_atomic_percent": {"B": 2.06, "O": 65.64, "Si": 30.24, "Sr": 2.06}, "method": "One cell of this glass, which learned potentials quenched from the melt and DFT then relaxed. One cell's values scatter about the glass's. Springs kept the hot anions from pairing. So fast a quench leaves more disorder than a real glass has, and the composition may really crystallise or unmix. VASP then calculated the cells in r²SCAN+rVV10 at one k-point, without spin. A cell counts as relaxed if no force is over 0.15 eV/Å. A learned potential proposes how the ions follow a strain or a field, and directions in which it slides are pinned. That can leave one cell's modulus a fifth too high. The moduli are Voigt's averages, an upper bound. Neighbours are counted within 1.32 times the cation's usual distance to its three nearest anions, and their means are over the cations. The mean bond length averages each kind of bond's median. The formation energy is from the elements' crystals and molecules, whose runs had their own cutoff and k-meshes, with no correction. The electrons' responses are plain r²SCAN's. The spectrum is of independent electrons on a finer mesh, with the empty bands raised by HSE06's shift. Tauc's line is fitted where α is 30,000 to 200,000 per cm, and no gap is given where it ends well below the cells' lowest transitions. The index is at 633 nm, from ε∞ in a finite field, with that spectrum's dispersion.", "check_against_measurements": {"summary": "Against measurements on dense films and bulk glasses of oxides and oxynitrides, this method's mean error, and its root-mean-square error in a change, were: density 1% low and 5% (45 cases); Young's modulus 18% low and 21% (29 cases); index 1% high and 3% (34 cases); dielectric constant κ 3% low and 37% (76 cases); Tauc gap 13% low and 23% (31 cases, and 1 with no value). Over amorphous materials of all sorts, they were 1% high and 2% for 50 bond lengths, and 1% high and 13% for 53 coordination numbers. No formation energy or thermal conductivity was compared.", "properties": {"density": {"bar": "met", "least_change_taken_as_resolved": "12%"}, "Young's modulus": {"bar": "missed, with an error in a change of 21% (23% among films), against a bar of 11% and 64% for predicting no change", "least_change_taken_as_resolved": "26%"}, "refractive index": {"bar": "missed, with an error in a change of 4.1% among films, against a bar of 3.5% and 19% for predicting no change", "least_change_taken_as_resolved": "7%"}, "dielectric constant κ": {"bar": "missed, with an error in a change of 37% (45% among films), against a bar of 15% and 90% for predicting no change", "least_change_taken_as_resolved": "57%"}, "Tauc gap": {"bar": "missed, with an error in a change of 23%, against a bar of 9% and 39% for predicting no change", "least_change_taken_as_resolved": "26%"}, "mean bond length": {"bar": "missed, with an error in a change of 2.7% among films, against a bar of 2% and 22% for predicting no change", "least_change_taken_as_resolved": "4%"}, "mean coordination number": {"bar": "missed, with an error in a change of 13% (15% among films), against a bar of 10% and 69% for predicting no change", "least_change_taken_as_resolved": "17%"}}}, "atoms_in_the_cell": {"B": 2, "O": 65, "Si": 30, "Sr": 2}, "density_g_per_cm3": 2.328, "youngs_modulus_gpa": 58.418, "mean_coordination": 4.059, "mean_bond_length_angstrom": 1.701, "formation_energy_ev_per_atom": -2.956, "static_dielectric_constant": 4.284, "refractive_index": 1.477, "tauc_gap_ev": 7.332, "bulk_modulus_gpa": 34.094, "shear_modulus_gpa": 24.052, "electronic_dielectric_constant": 2.157, "hse06_gap_between_levels_at_gamma_ev": 5.7, "failures": [], "structure_from_the_learned_potential": {"cubic_cell_side_angstrom": 11.409, "positions_angstrom": {"B": [[2.081, 1.835, 2.877], [6.845, 10.666, 6.699]], "O": [[6.176, 9.797, 5.882], [6.346, 0.49, 7.012], [7.89, 3.999, 3.23], [3.113, 2.69, 2.778], [4.731, 4.031, 4.485], [3.819, 0.207, 7.677], [0.805, 4.617, 10.625], [2.143, 8.222, 3.43], [6.169, 7.27, 6.639], [4.198, 9.019, 7.348], [7.762, 5.739, 5.088], [6.404, 6.27, 2.908], [7.754, 8.488, 2.723], [9.699, 8.371, 0.926], [3.384, 6.394, 11.321], [5.231, 7.422, 9.767], [4.34, 8.099, 4.921], [5.7, 5.26, 11.178], [2.546, 3.342, 5.747], [10.265, 0.332, 2.295], [4.858, 8.295, 2.439], [10.174, 2.646, 1.148], [0.298, 9.017, 10.388], [7.769, 6.613, 10.015], [1.84, 9.671, 8.187], [4.093, 5.144, 6.852], [1.492, 5.531, 6.748], [0.179, 6.792, 0.361], [4.862, 2.643, 6.844], [10.077, 2.255, 4.065], [3.722, 10.298, 3.466], [7.877, 1.387, 2.894], [2.562, 4.143, 8.714], [10.468, 9.775, 6.508], [11.375, 0.798, 5.77], [9.155, 2.125, 6.541], [9.009, 6.262, 2.739], [1.155, 4.981, 4.122], [0.696, 9.186, 1.57], [2.533, 10.458, 5.778], [9.147, 2.896, 10.002], [9.231, 8.33, 8.473], [2.951, 8.731, 10.367], [9.339, 11.123, 4.555], [5.681, 2.73, 2.431], [3.344, 3.808, 11.169], [4.387, 0.786, 5.152], [1.559, 2.2, 10.166], [8.365, 6.035, 7.583], [8.56, 8.07, 5.947], [4.234, 4.88, 1.97], [2.063, 0.837, 3.793], [0.407, 10.084, 4.212], [1.008, 2.008, 2.035], [7.705, 3.152, 0.812], [2.914, 6.733, 8.681], [1.966, 11.12, 10.292], [9.78, 4.898, 0.286], [6.557, 7.628, 0.612], [8.035, 10.331, 7.306], [10.628, 8.05, 3.335], [11.367, 3.51, 5.959], [11.266, 0.58, 8.776], [11.288, 0.589, 11.383], [10.321, 6.175, 9.466]], "Si": [[7.717, 5.567, 3.501], [0.65, 8.877, 3.173], [9.114, 9.112, 7.054], [6.331, 6.701, 10.72], [3.062, 10.204, 7.291], [2.752, 5.426, 7.753], [11.1, 1.33, 1.345], [7.675, 6.753, 6.315], [3.622, 7.327, 10.007], [4.179, 5.05, 0.366], [4.415, 3.6, 2.951], [1.271, 4.388, 5.572], [3.717, 8.685, 3.544], [0.77, 0.801, 10.016], [9.265, 7.879, 2.431], [10.974, 5.606, 10.83], [10.471, 2.196, 5.715], [6.354, 7.736, 2.196], [2.062, 3.69, 10.168], [1.722, 9.622, 9.814], [4.83, 1.043, 6.697], [10.803, 10.786, 5.277], [7.273, 2.785, 2.32], [11.278, 8.396, 0.415], [9.317, 0.925, 3.469], [4.087, 3.78, 5.962], [5.219, 8.506, 6.205], [8.931, 6.775, 8.909], [3.151, 11.338, 4.555], [9.146, 3.364, 0.062]], "Sr": [[9.007, 1.113, 8.548], [10.841, 4.433, 2.776]]}}, "structure_relaxed_by_dft": {"cubic_cell_side_angstrom": 11.404, "positions_angstrom": {"B": [[2.084, 1.833, 2.878], [6.849, 10.655, 6.682]], "O": [[6.173, 9.784, 5.872], [6.343, 0.482, 6.996], [7.897, 3.99, 3.218], [3.118, 2.687, 2.786], [4.736, 4.033, 4.488], [3.813, 0.208, 7.672], [0.804, 4.619, 10.639], [2.14, 8.2, 3.428], [6.175, 7.262, 6.644], [4.198, 9.012, 7.347], [7.754, 5.723, 5.085], [6.4, 6.255, 2.897], [7.746, 8.482, 2.737], [9.689, 8.377, 0.931], [3.379, 6.402, 11.321], [5.225, 7.432, 9.768], [4.343, 8.083, 4.917], [5.691, 5.258, 11.174], [2.552, 3.347, 5.759], [10.266, 0.328, 2.29], [4.853, 8.282, 2.43], [10.168, 2.651, 1.167], [0.278, 9.031, 10.384], [7.763, 6.606, 10.008], [1.832, 9.665, 8.18], [4.094, 5.154, 6.857], [1.491, 5.542, 6.734], [0.184, 6.806, 0.362], [4.867, 2.646, 6.846], [10.074, 2.247, 4.069], [3.717, 10.279, 3.468], [7.879, 1.379, 2.879], [2.546, 4.154, 8.707], [10.487, 9.758, 6.505], [11.38, 0.798, 5.764], [9.151, 2.118, 6.548], [9.007, 6.259, 2.747], [1.181, 4.972, 4.109], [0.697, 9.195, 1.571], [2.53, 10.445, 5.775], [9.206, 2.93, 9.998], [9.221, 8.318, 8.466], [2.935, 8.74, 10.366], [9.341, 11.11, 4.556], [5.68, 2.742, 2.418], [3.337, 3.812, 11.164], [4.379, 0.785, 5.151], [1.551, 2.205, 10.151], [8.369, 6.015, 7.58], [8.569, 8.055, 5.939], [4.217, 4.887, 1.975], [2.061, 0.831, 3.789], [0.413, 10.08, 4.208], [1.011, 2.009, 2.033], [7.706, 3.145, 0.797], [2.902, 6.741, 8.683], [1.948, 11.126, 10.279], [9.777, 4.914, 0.318], [6.565, 7.619, 0.614], [8.047, 10.325, 7.281], [10.626, 8.045, 3.332], [11.369, 3.509, 5.949], [11.243, 0.585, 8.755], [11.274, 0.604, 11.369], [10.317, 6.171, 9.475]], "Si": [[7.713, 5.557, 3.498], [0.655, 8.869, 3.174], [9.125, 9.102, 7.044], [6.328, 6.699, 10.716], [3.06, 10.195, 7.288], [2.745, 5.438, 7.748], [11.098, 1.333, 1.344], [7.68, 6.74, 6.315], [3.615, 7.338, 10.007], [4.17, 5.055, 0.37], [4.413, 3.604, 2.952], [1.277, 4.388, 5.567], [3.715, 8.663, 3.539], [0.754, 0.814, 9.997], [9.258, 7.877, 2.437], [10.97, 5.61, 10.843], [10.469, 2.193, 5.722], [6.352, 7.729, 2.196], [2.054, 3.694, 10.163], [1.703, 9.625, 9.805], [4.828, 1.043, 6.695], [10.809, 10.778, 5.279], [7.274, 2.779, 2.309], [11.267, 8.407, 0.419], [9.314, 0.917, 3.467], [4.095, 3.787, 5.967], [5.219, 8.493, 6.203], [8.928, 6.763, 8.906], [3.146, 11.325, 4.551], [9.156, 3.377, 0.07]], "Sr": [[8.969, 1.128, 8.569], [10.834, 4.428, 2.802]]}}, "run_times": ["melt and quench on the learned potential PET-MAD-S 1.6 (with VASP's single points, to correct its pressure), 6 runs (99 atoms): 5,548 to 9,981 s each on 4 vCPUs (AMD EPYC).", "r²SCAN+rVV10 relaxation in VASP, 6 runs (99 atoms): 195 to 777 s each on 16 vCPUs (AMD EPYC).", "r²SCAN response to a field in VASP, 4 runs (99 atoms): 772 to 1,520 s each on 16 vCPUs (AMD EPYC, Intel Xeon).", "r²SCAN+rVV10 force constants in VASP, 4 runs (99 atoms): 392 to 786 s each on 16 vCPUs (AMD EPYC, Intel Xeon).", "r²SCAN+rVV10 elastic constants in VASP, 6 runs (99 atoms): 654 to 1,378 s each on 16 vCPUs (AMD EPYC, Intel Xeon).", "HSE06 levels in VASP, 4 runs (99 atoms): 118 to 239 s each on 16 vCPUs (AMD EPYC, Intel Xeon).", "r²SCAN optical spectrum in VASP, 4 runs (99 atoms): 479 to 695 s each on 16 vCPUs (AMD EPYC, Intel Xeon).", "r²SCAN response to a field in VASP (again, by damped steps, as the Born charges had missed their sum rule), 3 runs (99 atoms): 1,094 to 2,469 s each on 16 vCPUs (AMD EPYC, Intel Xeon)."]}